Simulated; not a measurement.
{"formula": "Ti6MnSn2", "space_group": "P-62m", "property": "Mössbauer parameters", "of": {"nucleus": "119Sn"}, "method": {"name": "r²SCAN", "program": "dft", "known_error": "In our tests its isomer shifts missed 27 measured ones by 0.12 mm/s on average, and its splittings were typically a quarter off, and too large for tin(II)."}, "notes": ["The parameters are for atoms at rest. Velocities are for the γ ray of 23.87 keV. The splitting has the sign of eQVzz, for the excited level's tabulated quadrupole moment Q of −132 mb (Stone, IAEA, INDC(NDS)-0833, 2021).", "The hyperfine field rests on the calculated magnetic order, leaves out its orbital and dipolar parts, and isn't given as a value. At Sb in Pd₂MnSb it was 15% too large (Phys. Rev. C 13, OSTI 7362589).", "The isomer shift is against CaSnO₃ or SnO₂, from the density at the nucleus by a straight line that is fitted to the measured shifts of 27 sites. How well it ranks similar crystals hasn't been tested.", "Spin–orbit coupling is left out, which can move the gradients at and beside Sn. In our tests it moved some heavy elements' by next to nothing, and Bi's in Bi₂Se₃ by over half.", "The gradients are those of the magnetic state, whose order, uneven filling of the orbitals or slight distortion can give a site a gradient or an asymmetry that the structure's symmetry forbids.", "The remaining notes are on the crystal's structure and ground state.", "r²SCAN can give a metal moments that are too large, or that the real one lacks, and can choose the wrong order."], "caution": "The crystal's structure or ground state is in some doubt; see the notes after the results.", "values": {"sites": {"Sn": {"isomer_shift_mm_per_s": 1.73, "quadrupole_splitting_mm_per_s": -1.58, "Vzz_1e21_V_per_m2": 19.1, "asymmetry": 0.02, "Vzz_axis": "along c (towards a neighbouring Sn)", "contact_hyperfine_field_T": null}}}, "structure": {"cell": {"a": 7.591, "c": 3.183}, "sites": [["Ti", "3f", 0.3704, 0, 0], ["Ti", "3g", 0.756, 0, 0.5], ["Mn", "1a", 0, 0, 0], ["Sn", "2d", "1/3", "2/3", 0.5]], "relaxed_in": "r²SCAN", "starting_structure": "a calculated one from the Open Quantum Materials Database"}, "ground_state": {"method": "r²SCAN", "program": "dft", "energy_above_hull_meV_per_atom": 51, "magnetic_order": "antiferromagnetic"}, "notes_on_the_results": {"notes": ["At Sn the calculation gives a contact hyperfine field of zero.", "By Löwdin's projections, Sn's valence shell holds 1.41 s and 3.32 p electrons, of which the p orbital along the axis of Vzz holds 0.93 electrons, and the two across it 1.20 each on average. These counts move charge from anions to cations, so they compare only between sites with like neighbours, and to about 0.03 electron. In our tests such counts followed large changes of a gradient, but not always those of about 10%. In a few test crystals an s electron was worth about +3.6 mm/s of shift, and a p electron −0.4.", "The remaining notes are on the crystal's structure and ground state.", "In its magnetic order, a distortion strains the crystal by up to 0.5% and shifts atoms by up to 0.08 Å, which is averaged out in the structure that is given."]}, "run_times": {"this_property": ["r²SCAN single point with electric field gradients, 2 runs (18 atoms, spin-polarised): 84 s (300 k-points) and 2.7 min (600 k-points) on 16 vCPUs (AMD EPYC).", "r²SCAN single point (18 atoms, 300 k-points, spin-polarised): 1.7 min on 16 vCPUs (AMD EPYC).", "Together these used 93 vCPU-minutes."]}}